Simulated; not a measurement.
{"formula": "LiScNiPb", "space_group": "F-43m", "property": "orbital make-up of the electronic states", "method": {"name": "r²SCAN, with Löwdin's projections of the states", "program": "our DFT code", "known_error": "In our tests on 61 crystals, our DFT code and VASP agreed within 0.05 eV on a centre and 1 point on a share nine times in ten, but another choice of orbitals often changes a share by 10 to 60% of itself, and typically moves a centre by 0.1 eV, or by 0.3 for an early metal's d and 0.7 for a metal's p."}, "notes": ["Our DFT code projects the states on free atoms' orbitals, made orthogonal by Löwdin's method, and our own script averages over energy, so counts and shares are approximate.", "A shell's centre is the mean energy of the middle 80% of its filled states, over all its element's atoms, and its marks are the means around their 10% and 90% points. Its count includes its share of the bonds, so a formally empty shell has one too.", "Energies are from the valence-band top, and states are counted down to −12 eV, or −17 for Sc 3d, Pb 6s and Pb 6p. A shell may have gaps between its marks, so its centre is a mean and needn't be a level. Weight in a distant band can pull a mark far out, and the centre too.", "The shares of the highest filled and the lowest empty state are means over any states that are degenerate with them. Those within 0.3 eV can differ, since a flatter band nearby can outweigh that state.", "The rest of the states lies in shells that aren't named, such as most elements' outer s, or in no orbital, as between the atoms. Most metals' empty p shells aren't projected on, so their neighbours' counts and shares take in part of that weight.", "The d shell of Sc is wide enough to take in part of the neighbours' states, so its weight in the filled states can be too high.", "These states are calculated without spin–orbit coupling, which would split Pb 6p.", "The remaining notes are on the crystal's structure and ground state.", "Without spin–orbit coupling, the gap in r²SCAN of a compound of Pb, Bi or Po can be far wider than the real one, as it is in PbTe and Bi₂Te₃."], "values": {"filled_shells": {"Sc 3d": {"electrons_per_atom": 2.0, "centre_eV": -1.84, "lower_mark_eV": -5.1, "upper_mark_eV": -0.5}, "Ni 3d": {"electrons_per_atom": 8.9, "centre_eV": -1.86, "lower_mark_eV": -2.9, "upper_mark_eV": -1.1}, "Pb 6s": {"electrons_per_atom": 1.5, "centre_eV": -9.62, "lower_mark_eV": -10.2, "upper_mark_eV": -7.0}, "Pb 6p": {"electrons_per_atom": 3.6, "centre_eV": -3.03, "lower_mark_eV": -4.8, "upper_mark_eV": -0.9}}, "shares_within_0.3_eV_of_the_valence_band_top_percent": {"Sc 3d": 67, "Pb 6p": 13, "Ni 3d": 8, "Pb 6s": 1, "the rest": 11}, "shares_within_0.3_eV_of_the_conduction_band_bottom_percent": {"Sc 3d": 50, "Ni 3d": 30, "Pb 6p": 9, "Pb 6s": 1, "the rest": 11}, "shares_of_the_highest_filled_state_percent": {"Sc 3d": 80, "Pb 6p": 8, "the rest": 12}, "shares_of_the_lowest_empty_state_percent": {"Sc 3d": 46, "Ni 3d": 35, "Pb 6p": 7, "the rest": 12}}, "structure": {"cell": {"a": 6.382}, "sites": [["Li", "4a", 0, 0, 0], ["Sc", "4c", 0.25, 0.25, 0.25], ["Ni", "4b", 0.5, 0.5, 0.5], ["Pb", "4d", 0.75, 0.75, 0.75]], "relaxed_in": "r²SCAN", "starting_structure": "a calculated one from the Open Quantum Materials Database"}, "ground_state": {"method": "r²SCAN", "program": "our DFT code", "energy_above_hull_meV_per_atom": 20, "magnetic_order": "none"}, "run_times": {"this_property": ["Our DFT code, r²SCAN single point with density of states (4 atoms, 8×8×8 k-mesh, 15×15×15 k-mesh for the density of states): 20 s on 4 vCPUs (Intel Xeon)."]}}